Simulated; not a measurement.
{"formula": "Sr3Mg3Ag8", "space_group": "Immm", "property": "Bader charges", "method": {"name": "r²SCAN, with Bader's analysis of the density", "program": "our DFT code", "known_error": "In our tests on over 100 crystals, our DFT code's and VASP's mean charges of an element differed by 0.01 e in the median, and by about 0.3 e at most, in perchlorates, where our DFT code's match a calculation with all the electrons."}, "notes": ["Sites are numbered by element in the order of the structure's list, and are given only where an element's atoms differ by 0.05 e or more.", "A Bader charge is not an oxidation state: in a salt it's usually smaller, and in an alloy it also counts how the atoms share the space.", "Our own script averages the atoms' charges, and gives any maximum of the density on a bond between two like atoms of a non-metal or metalloid to those atoms.", "Electrons between the atoms, as in an electride, count as an atom's unless the density has a maximum there."], "structure": {"cell": {"a": 4.772, "b": 9.831, "c": 14.095}, "sites": [["Sr", "2a", 0, 0, 0], ["Sr", "4i", 0, 0, 0.292], ["Mg", "2d", 0.5, 0, 0.5], ["Mg", "4h", 0, 0.2076, 0.5], ["Ag", "8l", 0, 0.2855, 0.1289], ["Ag", "8l", 0, 0.3549, 0.3312]], "relaxed_in": "r²SCAN", "starting_structure": "a calculated one from the Alexandria database"}, "values": {"mean_charges_e": {"Sr": 1.38, "Mg": 1.21, "Ag": -0.97}, "charges_of_unlike_sites_e": {"Mg1": 1.16, "Mg2": 1.24, "Ag1": -1.17, "Ag2": -0.77}, "mean_basin_volumes_Å3": {"Sr": 20.2, "Mg": 10.7, "Ag": 29.7}}, "ground_state": {"method": "r²SCAN", "program": "our DFT code", "energy_above_hull_meV_per_atom": 41, "magnetic_order": "none"}, "run_times": {"this_property": ["Our DFT code, r²SCAN single point with Bader charges (14 atoms, 288 k-points): 19 s on 16 vCPUs (Intel Xeon)."]}}